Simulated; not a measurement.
{"material": "amorphous Hf₇₆Ti₁₃Al₁₁ oxide", "nominal_atomic_percent": {"Al": 3.74, "Hf": 25.81, "O": 66.04, "Ti": 4.41}, "how_its_cells_were_made": "The learned potential PET-MAD-S 1.6 cooled 6 melts of about 101 atoms (starting temperature 4100 to 4400 K) at 90 to 97 K/ps, with its pressure corrected to DFT's, to 45% of their starting temperature, and then to 300 K in a few ps. VASP, in r²SCAN+rVV10 without spin, then relaxed each glass's atoms and volume at 0 K. Springs kept the hot anions from pairing. So fast a quench leaves more disorder than a real glass has, and the composition may really crystallise or unmix.", "cell": "Number 4 of 6. One cell's values scatter about the glass's.", "atoms_in_the_cell": {"Al": 4, "Hf": 26, "O": 66, "Ti": 4}, "structure": {"method": "A learned potential's quench, last relaxed in r²SCAN+rVV10 by our DFT code.", "cubic_cell_side_angstrom": 10.65, "positions_angstrom": {"Al": [[2.18, 10.13, 4.78], [2.86, 6.83, 8.53], [4.53, 7.5, 6.21], [0.35, 0.71, 3.28]], "Hf": [[5.86, 9.79, 0.54], [6.52, 1.87, 9.11], [6.33, 5.37, 5.47], [9.33, 3.73, 2.7], [0.18, 7.04, 0.98], [9.98, 2.22, 5.55], [4.21, 2.22, 5.9], [6.98, 0.34, 5.92], [3.54, 6.66, 0.92], [5.41, 8.83, 3.76], [1.0, 2.4, 8.32], [1.93, 7.1, 4.19], [3.69, 1.98, 0.45], [7.14, 6.37, 1.22], [2.27, 4.6, 6.12], [8.51, 9.02, 2.82], [4.3, 4.26, 2.87], [6.44, 7.69, 8.86], [1.2, 9.64, 9.7], [9.03, 10.48, 8.39], [4.01, 10.11, 7.6], [9.96, 7.31, 8.57], [1.05, 3.89, 0.58], [8.91, 1.06, 0.75], [5.14, 4.76, 8.58], [8.55, 4.44, 9.59]], "O": [[10.19, 7.26, 6.52], [0.82, 5.63, 5.0], [2.4, 0.12, 8.51], [9.01, 7.31, 1.87], [7.69, 1.16, 7.65], [0.09, 2.38, 3.68], [0.02, 9.35, 7.93], [6.82, 5.8, 9.75], [5.31, 9.22, 6.01], [0.35, 0.25, 5.04], [2.0, 0.15, 3.12], [0.38, 3.77, 6.68], [8.23, 1.58, 5.08], [2.11, 2.54, 10.01], [8.1, 6.13, 5.43], [9.64, 8.53, 4.3], [3.35, 8.87, 3.88], [5.64, 1.47, 4.64], [4.28, 6.56, 9.64], [5.31, 9.33, 9.08], [4.38, 8.44, 1.51], [1.48, 8.67, 5.46], [4.76, 3.19, 9.71], [3.0, 5.18, 7.95], [2.61, 2.71, 7.06], [9.21, 4.03, 4.76], [8.15, 4.66, 1.23], [6.95, 3.76, 8.33], [2.8, 3.44, 1.62], [1.82, 5.77, 0.29], [3.11, 6.0, 2.85], [5.69, 6.51, 7.28], [6.84, 8.08, 0.13], [3.25, 0.37, 5.83], [5.21, 5.58, 1.44], [1.31, 7.43, 8.85], [9.16, 5.41, 7.82], [6.74, 7.84, 2.67], [1.25, 8.09, 2.52], [10.41, 0.53, 9.92], [5.44, 7.0, 4.74], [7.92, 2.17, 2.38], [10.29, 2.56, 1.26], [6.04, 4.37, 3.84], [7.67, 0.08, 9.93], [0.06, 5.07, 2.02], [10.23, 8.56, 10.41], [10.56, 3.69, 9.46], [5.08, 4.01, 6.6], [5.1, 2.46, 2.06], [8.07, 2.55, 10.24], [10.26, 1.34, 7.42], [3.3, 3.6, 4.6], [5.25, 0.88, 10.42], [9.64, 6.1, 10.21], [9.88, 10.52, 2.24], [5.07, 10.52, 2.41], [2.65, 0.14, 0.64], [7.4, 10.52, 1.68], [7.09, 9.94, 4.12], [5.25, 1.13, 7.37], [2.21, 8.35, 0.35], [8.63, 9.85, 6.4], [3.21, 6.39, 5.63], [8.2, 8.38, 8.44], [3.51, 8.14, 7.52]], "Ti": [[10.27, 9.05, 5.88], [2.72, 9.44, 1.92], [6.32, 1.31, 2.88], [9.69, 5.48, 6.01]]}}, "density": {"method": "The volume that VASP's r²SCAN+rVV10 gave after the learned potential's quench.", "known_error": "It was 4% from the measured density (root mean square) in 45 oxide glasses and dense films.", "g_per_cm3": 8.24}, "thermal_conductivity": {"method": "Calculated by the harmonic theory of Allen and Feldman, in r²SCAN+rVV10 without spin, by our plane-wave PAW DFT code. That relaxed the cell's atoms again at its volume, to 0.003 eV/Å, and found its force constants by perturbation theory, at 500 eV and Γ. They were interpolated to 4×4×4 wavevectors, with the long-ranged forces of the Born charges. A mode's diffusivity sums its couplings to the others by the heat flux, and we gave that sum's delta function a Gaussian's standard deviation of 1.2 meV, which is four spacings of the lower half of the modes. The modes have Bose–Einstein statistics, and the structure is frozen at every temperature. Anharmonicity, the long free paths of sound waves, any electrons' heat and a film's interfaces are left out.", "known_error": "It usually reads low, and it failed its check on films. For about 55 bulk oxide glasses at room temperature, it gave a median 0.8 of the measured value, and 0.65 to 1.1 for eight in ten. About a quarter of those were measured as diffusivities, which we multiplied by our own heat capacities. For 19 oxide and nitride films the median was 0.8 too, but that range was 0.5 to 1.6, and it predicted the changes between one laboratory's films no better than assuming none. In–Zn and In–Ga–Zn oxides read 0.45 to 0.75, and no oxide of Hf or Zr could be checked. Other temperatures are nearly unchecked, and the cold values can be much lower still, as Si₃N₄'s was at 100 K.", "at_300_k_w_per_m_k": 0.845, "along_x_y_and_z_at_300_k_w_per_m_k": [0.832, 0.831, 0.872], "by_temperature_w_per_m_k": {"100 K": 0.393, "150 K": 0.556, "200 K": 0.683, "250 K": 0.777, "300 K": 0.845, "400 K": 0.932, "500 K": 0.98, "600 K": 1.01}}, "dielectric_response": {"method": "Perturbation theory in r²SCAN+rVV10 by our DFT code, on a shifted 2×2×2 mesh, with the ions' part from the harmonic modes at Γ. One soft mode can dominate that part in a cell.", "known_error": "These weren't themselves checked against measurements. In 356 oxide cells both constants were a median 2% above those of a method in VASP, whose static constant erred by about 25% against measured oxides. That one was 1.6 to 1.8 times too high for five of nine films with much La or Zr, and only 0.4 to 0.6 of the four highest measured constants, those of Nb₂O₅, SrTa₂O₆, LaLuO₃ and a bismuth borate.", "electronic_dielectric_constant": 4.37, "static_dielectric_constant": 19.2, "mean_born_charges_e": {"Al": 2.96, "Hf": 5.05, "O": -2.47, "Ti": 5.0}}, "run_times": ["r²SCAN+rVV10 relaxation, perturbation theory with a field and Allen–Feldman sums in our DFT code (100 atoms): 845 s on 16 vCPUs (AMD EPYC)."]}